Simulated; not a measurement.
{"material": "amorphous NdScO₃ on Si", "family": "amorphous insulators on silicon, germanium and other cubic channels", "design": {"channel": "Si", "host": "Nd", "guest": "Sc", "share": 0.5, "nitrogen": 0}, "what": "one periodic stack of amorphous NdScO₃ and Si(001), with two interfaces", "formula": "Nd22Sc22O82Si88", "method": "A stack is periodic, with two abrupt interfaces on Si(001), and has no native oxide, interlayer, hydrogen or fixed charge. The insulator has just enough extra anions to take the electrons of the faces' cut bonds. The insulator was melted and quenched between the faces by the learned potential PET-MAD, with every mass set to 25 u, under restraints that keep the channel whole, its back bonds free of anions, the anions apart and the film unpolarised. Then r²SCAN relaxed it for up to about eight steps at one k-point, with the channel's inner planes held, and lined up the two sides by the potentials at their atoms. The insulator's edges are medians over 6 cells of the glass alone, which PET-MAD quenched and r²SCAN relaxed. They are from PBE0 with 1/ε∞ of exact exchange, in one snapshot of PET-MAD's zero-point and 300 K vibrations. The channel's edges are HSE06's at r²SCAN's lattice, with the valence edge raised as spin–orbit coupling raises r²SCAN's. The code is our DFT code, but for the channel's lattice and spin–orbit shift and the glass's ε∞, which are VASP's.", "check_against_measurements": {"summary": "This method failed its check, against internal photoemission from one group on 12 channels and photoemission from seven groups on silicon. Between channels, a change in the insulator's conduction edge over the channel's valence edge was 0.68 eV off (root mean square), where 0.5 was allowed and predicting no change gives 0.70. A change of insulator was 0.69 eV off for electrons, against 0.64, and 0.87 for holes, against 0.92. Without silica, both were about twice as far off as predicting no change. Against internal photoemission, the conduction edges of insulators other than silica lay 0.5 eV too low on silicon, on average, and 0.5 eV too high on germanium. Barriers for holes were 0.7 eV too high on average, and Al₂O₃'s and HfO₂'s on silicon 0.9 to 2.3 eV too high. Nine of the alloy channels weren't compared, SiGe among them. The channel's gap, which the barrier for electrons subtracts, is unchecked, as are the density, the permittivity and the bonds.", "properties": {}}, "known_limit": "Where our DFT code holds a lanthanide's 4f shell in the core, it uses pslibrary's PAW files with an added f projector. That projector was set by agreement with VASP, so a repeat in VASP isn't wholly independent.", "caveats": ["The potential feels no long-range field, and it sets where the ions near the interface end up, and so the interface's dipole. Melting eight pairs again in r²SCAN moved their mean barriers by up to 0.7 eV, and the standard errors leave that out.", "A stack has a gap if r²SCAN gives it over 0.3 eV at its one k-point. The others are averaged in, and the mean is unsound if they are the majority.", "The learned potential treated Nd as La. DFT has Nd with its 4f shell in the core, so the edges leave out any 4f levels.", "By our own rule, a cell is partly crystallised if its cations' strongest Bragg peak is over half a perfect crystal's. Glassy ones have 0.15 to 0.4 of it, and some lie between.", "The hybrid's gaps of these glasses can miss those of real films by about 2 eV either way. Silica's is 9.9 eV against a measured 8.9 (Afanas'ev and Stesmans, 2000)."], "against_photoemission": "This very pair wasn't compared. In the check's LaScO₃ on Si, the insulator's conduction edge over the channel's valence edge is 0.18 eV below one group's measured value, and the barrier for holes is within 0.1 eV of what follows from that group's gap of the insulator. In the check's Sc₂O₃ on Si, the insulator's conduction edge over the channel's valence edge is 0.33 eV below one group's measured value, and the barrier for holes is 0.51 eV above what follows from that group's gap of the insulator. This design may miss by another amount.", "this_stack": {"electron_barrier_ev": 1.689, "hole_barrier_ev": 2.554, "r2scan_gap_at_one_k_point_ev": 1.147}, "mean_of_all_stacks": {"electron_barrier_ev": 1.686, "hole_barrier_ev": 2.557, "percent_with_a_gap": 100.0}, "partly_crystallised": false, "strongest_bragg_peak_of_the_cations": 0.344, "mean_atom_of_the_channel_faces": {"bonds_to_insulator_anions": 2.0, "bonds_to_insulator_cations": 0.0, "bonds_along_the_face": 0.0, "share_with_under_four_bonds": 0.0}, "largest_force_left_ev_angstrom": 0.086, "quench_ps": 13.8, "structure_from_learned_potential": {"lattice_angstrom": [[10.88, 0.0, 0.0], [0.0, 10.88, 0.0], [0.0, 0.0, 31.254]], "sites_fractional": [["Si", 0.9877, 0.9776, 0.4362], ["Si", 0.2654, 0.2704, 0.4376], ["Si", 0.0228, 0.5298, 0.4358], ["Si", 0.2338, 0.7393, 0.4338], ["Si", 0.5211, 0.0193, 0.43], ["Si", 0.7279, 0.2279, 0.4389], ["Si", 0.4699, 0.4814, 0.4417], ["Si", 0.7738, 0.7775, 0.4369], ["Si", 0.1244, 0.3781, 0.3938], ["Si", 0.3749, 0.1326, 0.3917], ["Si", 0.125, 0.8764, 0.3901], ["Si", 0.3778, 0.6253, 0.3936], ["Si", 0.6207, 0.3771, 0.3974], ["Si", 0.8766, 0.1262, 0.3952], ["Si", 0.6337, 0.8781, 0.3901], ["Si", 0.8751, 0.6302, 0.3934], ["Si", 1.0, 0.251, 0.3502], ["Si", 0.2521, 0.0031, 0.3484], ["Si", 0.9997, 0.7496, 0.3475], ["Si", 0.251, 0.5014, 0.3489], ["Si", 0.5025, 0.2556, 0.3488], ["Si", 0.7562, 0.0046, 0.3478], ["Si", 0.5023, 0.7507, 0.3492], ["Si", 0.7483, 0.4996, 0.3513], ["Si", 0.125, 0.125, 0.3046], ["Si", 0.375, 0.375, 0.3046], ["Si", 0.125, 0.625, 0.3046], ["Si", 0.375, 0.875, 0.3046], ["Si", 0.625, 0.125, 0.3046], ["Si", 0.875, 0.375, 0.3046], ["Si", 0.625, 0.625, 0.3046], ["Si", 0.875, 0.875, 0.3046], ["Si", 0.0, 0.0, 0.2611], ["Si", 0.25, 0.25, 0.2611], ["Si", 0.0, 0.5, 0.2611], ["Si", 0.25, 0.75, 0.2611], ["Si", 0.5, 0.0, 0.2611], ["Si", 0.75, 0.25, 0.2611], ["Si", 0.5, 0.5, 0.2611], ["Si", 0.75, 0.75, 0.2611], ["Si", 0.125, 0.375, 0.2176], ["Si", 0.375, 0.125, 0.2176], ["Si", 0.125, 0.875, 0.2176], ["Si", 0.375, 0.625, 0.2176], ["Si", 0.625, 0.375, 0.2176], ["Si", 0.875, 0.125, 0.2176], ["Si", 0.625, 0.875, 0.2176], ["Si", 0.875, 0.625, 0.2176], ["Si", 0.0, 0.25, 0.1741], ["Si", 0.25, 0.0, 0.1741], ["Si", 0.0, 0.75, 0.1741], ["Si", 0.25, 0.5, 0.1741], ["Si", 0.5, 0.25, 0.1741], ["Si", 0.75, 0.0, 0.1741], ["Si", 0.5, 0.75, 0.1741], ["Si", 0.75, 0.5, 0.1741], ["Si", 0.125, 0.125, 0.1305], ["Si", 0.375, 0.375, 0.1305], ["Si", 0.125, 0.625, 0.1305], ["Si", 0.375, 0.875, 0.1305], ["Si", 0.625, 0.125, 0.1305], ["Si", 0.875, 0.375, 0.1305], ["Si", 0.625, 0.625, 0.1305], ["Si", 0.875, 0.875, 0.1305], ["Si", 0.0042, 0.9958, 0.0861], ["Si", 0.2503, 0.2506, 0.086], ["Si", 0.9988, 0.4962, 0.0871], ["Si", 0.2511, 0.7527, 0.0853], ["Si", 0.4992, 0.9968, 0.0862], ["Si", 0.7497, 0.2541, 0.0861], ["Si", 0.4996, 0.4973, 0.0863], ["Si", 0.7509, 0.7513, 0.0877], ["Si", 0.1207, 0.3717, 0.0418], ["Si", 0.3726, 0.1215, 0.0424], ["Si", 0.1289, 0.8762, 0.0385], ["Si", 0.3775, 0.6241, 0.0429], ["Si", 0.6234, 0.3772, 0.04], ["Si", 0.8788, 0.125, 0.0453], ["Si", 0.6273, 0.8713, 0.0428], ["Si", 0.8732, 0.6235, 0.0452], ["Si", 0.0141, 0.224, 0.9976], ["Si", 0.2335, 0.0257, 0.9938], ["Si", 0.012, 0.7274, 0.0009], ["Si", 0.2295, 0.5185, 0.0015], ["Si", 0.5194, 0.2216, 0.0001], ["Si", 0.7375, 0.0191, 0.0032], ["Si", 0.5207, 0.7299, 0.9994], ["Si", 0.7328, 0.5255, 0.9984], ["O", 0.2683, 0.7908, 0.4817], ["O", 0.1507, 0.6649, 0.6089], ["O", 0.7414, 0.1898, 0.7085], ["O", 0.8571, 0.4222, 0.7629], ["O", 0.1982, 0.149, 0.7325], ["Sc", 0.3307, 0.7467, 0.6137], ["Sc", 0.9523, 0.4121, 0.8207], ["Nd", 0.6866, 0.6031, 0.8941], ["O", 0.7178, 0.254, 0.6008], ["O", 0.8029, 0.9827, 0.6445], ["O", 0.2675, 0.4612, 0.9558], ["O", 0.8911, 0.1237, 0.5522], ["Nd", 0.6492, 0.3662, 0.806], ["Sc", 0.5691, 0.0024, 0.8205], ["O", 0.7005, 0.7399, 0.7281], ["O", 0.3671, 0.3734, 0.4536], ["O", 0.8842, 0.7019, 0.7815], ["Nd", 0.4566, 0.8266, 0.7211], ["O", 0.8315, 0.2797, 0.8412], ["O", 0.542, 0.0721, 0.5993], ["O", 0.4491, 0.9418, 0.4664], ["O", 0.7986, 0.7262, 0.6122], ["Sc", 0.312, 0.2633, 0.5421], ["O", 0.7941, 0.9926, 0.9566], ["O", 0.4553, 0.7931, 0.9596], ["O", 0.5114, 0.815, 0.7987], ["O", 0.9402, 0.4535, 0.5801], ["O", 0.3694, 0.4453, 0.8275], ["O", 0.1198, 0.123, 0.982], ["O", 0.473, 0.2375, 0.9509], ["Nd", 0.7504, 0.4984, 0.6119], ["Sc", 0.5612, 0.1616, 0.7255], ["Nd", 0.9853, 0.8094, 0.6363], ["O", 0.461, 0.6187, 0.8851], ["Nd", 0.4148, 0.3997, 0.9022], ["O", 0.6903, 0.9004, 0.5494], ["O", 0.3981, 0.6184, 0.7502], ["Nd", 0.1768, 0.6403, 0.7343], ["Sc", 0.8565, 0.3219, 0.706], ["O", 0.2754, 0.7173, 0.8287], ["Sc", 0.2683, 0.0039, 0.4908], ["O", 0.028, 0.0183, 0.61], ["Nd", 0.1454, 0.6342, 0.5328], ["O", 0.7956, 0.4822, 0.9537], ["Sc", 0.8275, 0.0991, 0.8186], ["O", 0.1781, 0.3999, 0.5543], ["Nd", 0.9715, 0.3188, 0.5243], ["O", 0.2448, 0.4864, 0.6859], ["O", 0.6356, 0.5925, 0.8174], ["Sc", 0.1068, 0.0078, 0.7543], ["Nd", 0.1143, 0.4498, 0.627], ["O", 0.2388, 0.8558, 0.7505], ["Sc", 0.8407, 0.6048, 0.7268], ["O", 0.8977, 0.0658, 0.8794], ["Nd", 0.1209, 0.0919, 0.8846], ["Sc", 0.5275, 0.2568, 0.616], ["O", 0.7169, 0.7297, 0.4814], ["Sc", 0.8914, 0.8954, 0.9141], ["O", 0.3966, 0.936, 0.8675], ["O", 0.0723, 0.8874, 0.8916], ["O", 0.9575, 0.27, 0.9521], ["O", 0.2992, 0.1927, 0.6027], ["Nd", 0.8056, 0.9774, 0.7205], ["O", 0.9853, 0.496, 0.4846], ["O", 0.2142, 0.2101, 0.4823], ["O", 0.9901, 0.6374, 0.6919], ["Sc", 0.3165, 0.8998, 0.809], ["Nd", 0.7508, 0.2163, 0.9127], ["O", 0.0886, 0.5389, 0.7937], ["Nd", 0.6575, 0.1226, 0.5365], ["O", 0.499, 0.5447, 0.4871], ["O", 0.6235, 0.3864, 0.8833], ["O", 0.7384, 0.9342, 0.8029], ["O", 0.1822, 0.0318, 0.8164], ["O", 0.8087, 0.7774, 0.8747], ["Nd", 0.5003, 0.7629, 0.5097], ["O", 0.9414, 0.0808, 0.7717], ["O", 0.4503, 0.707, 0.6593], ["Sc", 0.4334, 0.0799, 0.9061], ["O", 0.3535, 0.6273, 0.5575], ["Nd", 0.9991, 0.7251, 0.8415], ["O", 0.4273, 0.0487, 0.7807], ["O", 0.4831, 0.3205, 0.5507], ["O", 0.288, 0.0001, 0.9458], ["O", 0.9727, 0.7987, 0.5493], ["O", 0.1031, 0.3654, 0.8592], ["Sc", 0.2054, 0.5171, 0.8405], ["Nd", 0.3134, 0.2279, 0.792], ["Sc", 0.0209, 0.9781, 0.5459], ["O", 0.287, 0.9213, 0.6384], ["O", 0.6221, 0.1181, 0.4529], ["O", 0.6574, 0.1517, 0.7914], ["O", 0.2053, 0.96, 0.5472], ["Nd", 0.1717, 0.0972, 0.6589], ["O", 0.1185, 0.6206, 0.9874], ["Nd", 0.4546, 0.4717, 0.6937], ["O", 0.487, 0.3161, 0.7586], ["Sc", 0.3641, 0.0144, 0.584], ["O", 0.6026, 0.0916, 0.8787], ["O", 0.6371, 0.1285, 0.9907], ["Sc", 0.8699, 0.1375, 0.6183], ["Sc", 0.7068, 0.7553, 0.7927], ["O", 0.3918, 0.0969, 0.526], ["O", 0.3339, 0.1983, 0.8737], ["O", 0.879, 0.8803, 0.4506], ["Sc", 0.7878, 0.7501, 0.5452], ["O", 0.7785, 0.2696, 0.4854], ["O", 0.7683, 0.471, 0.6853], ["Sc", 0.4932, 0.5057, 0.5569], ["O", 0.4836, 0.2538, 0.6769], ["O", 0.8982, 0.5316, 0.8655], ["Nd", 0.0171, 0.4768, 0.9265], ["O", 0.5317, 0.4522, 0.6202], ["Sc", 0.4477, 0.6334, 0.8151], ["Nd", 0.3046, 0.7678, 0.9078], ["O", 0.1411, 0.6126, 0.8903], ["O", 0.0622, 0.0128, 0.4797], ["O", 0.9759, 0.2618, 0.6571], ["O", 0.6412, 0.6179, 0.557], ["O", 0.1325, 0.6318, 0.4479], ["O", 0.6251, 0.6265, 0.9813], ["O", 0.9423, 0.7601, 0.9572], ["Nd", 0.6253, 0.8771, 0.6237], ["O", 0.0233, 0.9451, 0.6997], ["O", 0.4475, 0.8456, 0.5766], ["O", 0.5854, 0.9832, 0.7025]]}, "structure_after_r2scan": {"lattice_angstrom": [[10.88, 0.0, 0.0], [0.0, 10.88, 0.0], [0.0, 0.0, 31.254]], "sites_fractional": [["Si", 0.9861, 0.9776, 0.4353], ["Si", 0.2634, 0.2737, 0.4377], ["Si", 0.0213, 0.5285, 0.437], ["Si", 0.2316, 0.7374, 0.4351], ["Si", 0.5202, 0.0202, 0.4315], ["Si", 0.7258, 0.2303, 0.4398], ["Si", 0.4677, 0.4853, 0.442], ["Si", 0.7689, 0.7805, 0.4372], ["Si", 0.1228, 0.3799, 0.3938], ["Si", 0.3733, 0.1328, 0.3926], ["Si", 0.1242, 0.8749, 0.3903], ["Si", 0.3753, 0.6266, 0.3936], ["Si", 0.6193, 0.3791, 0.3981], ["Si", 0.8751, 0.1283, 0.3957], ["Si", 0.6304, 0.8801, 0.3902], ["Si", 0.8726, 0.6301, 0.395], ["Si", 0.9995, 0.2513, 0.35], ["Si", 0.2518, 0.0023, 0.3486], ["Si", 0.9981, 0.7478, 0.348], ["Si", 0.2504, 0.5015, 0.3488], ["Si", 0.5021, 0.2554, 0.3492], ["Si", 0.7557, 0.005, 0.3479], ["Si", 0.5012, 0.7508, 0.3491], ["Si", 0.7483, 0.4996, 0.3513], ["Si", 0.125, 0.125, 0.3046], ["Si", 0.375, 0.375, 0.3046], ["Si", 0.125, 0.625, 0.3046], ["Si", 0.375, 0.875, 0.3046], ["Si", 0.625, 0.125, 0.3046], ["Si", 0.875, 0.375, 0.3046], ["Si", 0.625, 0.625, 0.3046], ["Si", 0.875, 0.875, 0.3046], ["Si", 0.0, 0.0, 0.2611], ["Si", 0.25, 0.25, 0.2611], ["Si", 0.0, 0.5, 0.2611], ["Si", 0.25, 0.75, 0.2611], ["Si", 0.5, 0.0, 0.2611], ["Si", 0.75, 0.25, 0.2611], ["Si", 0.5, 0.5, 0.2611], ["Si", 0.75, 0.75, 0.2611], ["Si", 0.125, 0.375, 0.2176], ["Si", 0.375, 0.125, 0.2176], ["Si", 0.125, 0.875, 0.2176], ["Si", 0.375, 0.625, 0.2176], ["Si", 0.625, 0.375, 0.2176], ["Si", 0.875, 0.125, 0.2176], ["Si", 0.625, 0.875, 0.2176], ["Si", 0.875, 0.625, 0.2176], ["Si", 0.0, 0.25, 0.1741], ["Si", 0.25, 0.0, 0.1741], ["Si", 0.0, 0.75, 0.1741], ["Si", 0.25, 0.5, 0.1741], ["Si", 0.5, 0.25, 0.1741], ["Si", 0.75, 0.0, 0.1741], ["Si", 0.5, 0.75, 0.1741], ["Si", 0.75, 0.5, 0.1741], ["Si", 0.125, 0.125, 0.1305], ["Si", 0.375, 0.375, 0.1305], ["Si", 0.125, 0.625, 0.1305], ["Si", 0.375, 0.875, 0.1305], ["Si", 0.625, 0.125, 0.1305], ["Si", 0.875, 0.375, 0.1305], ["Si", 0.625, 0.625, 0.1305], ["Si", 0.875, 0.875, 0.1305], ["Si", 0.0048, 0.9945, 0.086], ["Si", 0.2508, 0.2492, 0.0855], ["Si", 0.9996, 0.4953, 0.0867], ["Si", 0.2523, 0.7506, 0.0849], ["Si", 0.5001, 0.9953, 0.0858], ["Si", 0.7495, 0.2532, 0.0857], ["Si", 0.5, 0.4967, 0.0856], ["Si", 0.7508, 0.7515, 0.0872], ["Si", 0.1203, 0.3694, 0.0409], ["Si", 0.3727, 0.1185, 0.0416], ["Si", 0.1278, 0.872, 0.038], ["Si", 0.377, 0.6218, 0.0414], ["Si", 0.6236, 0.376, 0.0386], ["Si", 0.8777, 0.1224, 0.0452], ["Si", 0.6269, 0.8703, 0.0412], ["Si", 0.8737, 0.6231, 0.045], ["Si", 0.0106, 0.2213, 0.997], ["Si", 0.2292, 0.0229, 0.9937], ["Si", 0.0124, 0.7222, 0.9991], ["Si", 0.2301, 0.5132, 0.9993], ["Si", 0.5199, 0.2175, 0.9989], ["Si", 0.7391, 0.0181, 0.0015], ["Si", 0.5207, 0.7275, 0.9974], ["Si", 0.7356, 0.5257, 0.9976], ["O", 0.2726, 0.7874, 0.4824], ["O", 0.1453, 0.674, 0.61], ["O", 0.743, 0.183, 0.7088], ["O", 0.8519, 0.4153, 0.7643], ["O", 0.2026, 0.1389, 0.7318], ["Sc", 0.3301, 0.7572, 0.6145], ["Sc", 0.9517, 0.4023, 0.8216], ["Nd", 0.6878, 0.5856, 0.8942], ["O", 0.722, 0.2591, 0.5961], ["O", 0.8002, 0.9871, 0.6454], ["O", 0.2715, 0.4561, 0.9536], ["O", 0.8909, 0.1275, 0.5515], ["Nd", 0.6502, 0.3563, 0.807], ["Sc", 0.5748, 0.9946, 0.8206], ["O", 0.7047, 0.7372, 0.7318], ["O", 0.365, 0.3772, 0.453], ["O", 0.8952, 0.6981, 0.7818], ["Nd", 0.4752, 0.8112, 0.7251], ["O", 0.83, 0.2704, 0.8409], ["O", 0.5382, 0.0823, 0.5981], ["O", 0.4531, 0.945, 0.4696], ["O", 0.789, 0.7398, 0.615], ["Sc", 0.2941, 0.2712, 0.5443], ["O", 0.7958, 0.9916, 0.9545], ["O", 0.4549, 0.7883, 0.9572], ["O", 0.5172, 0.8021, 0.8025], ["O", 0.918, 0.4842, 0.5857], ["O", 0.3709, 0.4273, 0.8279], ["O", 0.1172, 0.1215, 0.9816], ["O", 0.4661, 0.2273, 0.9502], ["Nd", 0.7367, 0.5324, 0.6182], ["Sc", 0.5636, 0.1547, 0.7237], ["Nd", 0.9837, 0.8139, 0.6348], ["O", 0.4621, 0.6025, 0.8854], ["Nd", 0.4163, 0.3839, 0.9012], ["O", 0.6894, 0.9105, 0.55], ["O", 0.4062, 0.6055, 0.7502], ["Nd", 0.1817, 0.6327, 0.7365], ["Sc", 0.8514, 0.3206, 0.7061], ["O", 0.2791, 0.701, 0.8277], ["Sc", 0.2672, 0.0122, 0.4906], ["O", 0.022, 0.0174, 0.6097], ["Nd", 0.1403, 0.6316, 0.5357], ["O", 0.8025, 0.4858, 0.953], ["Sc", 0.8325, 0.0918, 0.8167], ["O", 0.1542, 0.4125, 0.5587], ["Nd", 0.9373, 0.3415, 0.5336], ["O", 0.2458, 0.4891, 0.6856], ["O", 0.6416, 0.5785, 0.8183], ["Sc", 0.11, 0.9965, 0.7523], ["Nd", 0.0944, 0.4698, 0.6322], ["O", 0.2459, 0.8403, 0.7495], ["Sc", 0.8444, 0.6, 0.7289], ["O", 0.9026, 0.058, 0.8779], ["Nd", 0.1293, 0.0697, 0.8832], ["Sc", 0.5394, 0.2664, 0.6144], ["O", 0.7086, 0.7395, 0.4822], ["Sc", 0.888, 0.8869, 0.9113], ["O", 0.3803, 0.9231, 0.8693], ["O", 0.0684, 0.871, 0.8876], ["O", 0.9505, 0.2651, 0.9515], ["O", 0.273, 0.1903, 0.6021], ["Nd", 0.8063, 0.9705, 0.7201], ["O", 0.9834, 0.4911, 0.4855], ["O", 0.2109, 0.2147, 0.4821], ["O", 0.9947, 0.62, 0.6907], ["Sc", 0.3184, 0.8859, 0.8089], ["Nd", 0.7561, 0.1993, 0.9108], ["O", 0.0902, 0.5272, 0.7938], ["Nd", 0.6624, 0.1185, 0.5366], ["O", 0.4948, 0.55, 0.4876], ["O", 0.6247, 0.3727, 0.8839], ["O", 0.7425, 0.9293, 0.8012], ["O", 0.1839, 0.0211, 0.8145], ["O", 0.8049, 0.7645, 0.8714], ["Nd", 0.4932, 0.765, 0.5111], ["O", 0.9436, 0.0721, 0.7691], ["O", 0.4645, 0.7328, 0.6574], ["Sc", 0.4311, 0.0661, 0.907], ["O", 0.3483, 0.6328, 0.5584], ["Nd", 0.0018, 0.7052, 0.8442], ["O", 0.4303, 0.0323, 0.7812], ["O", 0.4632, 0.3314, 0.5553], ["O", 0.2777, 0.9937, 0.945], ["O", 0.9686, 0.8001, 0.5507], ["O", 0.0996, 0.355, 0.8605], ["Sc", 0.2073, 0.5015, 0.8404], ["Nd", 0.319, 0.2085, 0.7924], ["Sc", 0.019, 0.9807, 0.5449], ["O", 0.2756, 0.9286, 0.6358], ["O", 0.6226, 0.1184, 0.4538], ["O", 0.6575, 0.1441, 0.792], ["O", 0.2021, 0.9642, 0.5461], ["Nd", 0.1638, 0.0992, 0.6574], ["O", 0.1161, 0.6129, 0.9842], ["Nd", 0.4497, 0.4548, 0.6954], ["O", 0.4885, 0.3068, 0.7577], ["Sc", 0.3574, 0.0231, 0.5833], ["O", 0.6014, 0.0738, 0.8799], ["O", 0.6416, 0.1301, 0.9877], ["Sc", 0.8692, 0.1369, 0.6186], ["Sc", 0.7191, 0.7476, 0.7979], ["O", 0.384, 0.1093, 0.5264], ["O", 0.3349, 0.1846, 0.8723], ["O", 0.8767, 0.8813, 0.4501], ["Sc", 0.7815, 0.7573, 0.5465], ["O", 0.7712, 0.2733, 0.4868], ["O", 0.7603, 0.4713, 0.6881], ["Sc", 0.4874, 0.5129, 0.5587], ["O", 0.4892, 0.2496, 0.6751], ["O", 0.8978, 0.521, 0.8668], ["Nd", 0.018, 0.4645, 0.9258], ["O", 0.5316, 0.4614, 0.6229], ["Sc", 0.4534, 0.6189, 0.8156], ["Nd", 0.3076, 0.7485, 0.906], ["O", 0.1449, 0.5996, 0.8896], ["O", 0.062, 0.0111, 0.4785], ["O", 0.9733, 0.2643, 0.657], ["O", 0.6333, 0.6302, 0.5585], ["O", 0.1297, 0.6311, 0.4501], ["O", 0.6279, 0.6256, 0.9792], ["O", 0.9423, 0.7599, 0.9559], ["Nd", 0.6161, 0.8906, 0.6247], ["O", 0.02, 0.9339, 0.6986], ["O", 0.4423, 0.8546, 0.5759], ["O", 0.5868, 0.9759, 0.7013]]}, "definitions": "The barrier for holes is the channel's valence edge less the insulator's, and that for electrons is the insulator's conduction edge less the channel's. By our own rule, the glass's valence edge passes over one filled level for every 20 anions, which in oxides usually puts it 0.2 to 0.7 eV under the highest, and with nitrogen can put it further. Its conduction edge passes over up to as many empty levels that are spread over fewer than ten atoms.", "run_times": ["r²SCAN and HSE06 on the channel's crystal in our DFT code (8 atoms): 26 s on 16 vCPUs (Intel Xeon).", "melt, quench and vibrations of the glass with PET-MAD, 6 runs (100 atoms): 2,525 to 7,124 s each on 4 vCPUs (AMD EPYC).", "r²SCAN relaxation of the glass in our DFT code, 6 runs (100 atoms): 123 to 867 s each on 16 vCPUs (AMD EPYC, Intel Xeon).", "levels of the glass in our DFT code, once with HSE06 and twice with dielectric-dependent PBE0, 6 runs (100 atoms): 252 to 1,923 s each on 16 vCPUs (AMD EPYC).", "melt and quench of the insulator on the channel with PET-MAD, 10 runs (214 atoms): 1,047 to 3,923 s each on 16 vCPUs (AMD EPYC).", "r²SCAN relaxation of the stack in our DFT code, 10 runs (214 atoms): 173 to 305 s each on 16 vCPUs (AMD EPYC, Intel Xeon)."]}